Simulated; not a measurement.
{"formula": "CaRhBN", "space_group": "P4/nmm", "property": "surface energy and work function", "of": {"face": "(1 0 0)", "termination": "CaRhBN, with CaRhBN at 1.83 Å beneath it as cut"}, "method": {"name": "r²SCAN on a slab", "program": "dft", "known_error": "In our r²SCAN tests, work functions were 0.2 eV too low on average and up to 0.7 (37 faces of 16 crystals), and five elements' mean surface energies within 21% of measurement; compounds' are untested."}, "notes": ["The surface stress is rough: in our test on one face of a metal, it went from 0.8 to 1.9 N/m with the mesh and the thickness.", "The cut breaks 14.1 Ca–N (2.59 Å), 7.1 Rh–B (2.25 Å) and 7.1 Rh–Rh (2.59 Å) bonds per nm², for the two new faces together.", "The slab is bare and stoichiometric. A learned potential (PET-OMat) chose its cut and starting positions, from which r²SCAN relaxed it. A reconstruction may have been missed, and no other thickness was tried."], "structure": {"origin_choice": 2, "cell": {"a": 3.663, "c": 7.731}, "sites": [["Ca", "2c", 0.25, 0.25, 0.3442], ["Rh", "2a", 0.75, 0.25, 0], ["B", "2c", 0.25, 0.25, 0.832], ["N", "2c", 0.25, 0.25, 0.654]], "relaxed_in": "r²SCAN", "starting_structure": "a calculated one from the Alexandria database", "slab": {"atoms": 24, "thickness_A": 11.0, "surface_cell": {"a": 3.66, "b": 7.73, "gamma": 90.0}}}, "values": {"surface_energy_J_per_m2": 1.58, "work_function_eV": 3.72, "tensile_surface_stress_averaged_over_directions_N_per_m": 1.6, "outer_atoms_move_out_from_slab_middle_A": {"Ca": -0.18, "Rh": 0.06, "B": -0.19, "N": -0.18}}, "ground_state": {"method": "r²SCAN", "program": "dft", "energy_above_hull_meV_per_atom": 14, "magnetic_order": "none"}, "run_times": {"this_property": ["The learned potential PET-OMat, first guess at the structure, which DFT may not use (8 atoms): 7 s on 4 vCPUs (AMD EPYC).", "The learned potential PET-OMat, screening and relaxations of candidate slabs, 3 runs (at most 112 atoms): from 30 s (1 face) to 9.9 min (13 faces) on 16 vCPUs (AMD EPYC), summing to 12 min.", "r²SCAN relaxation in a fixed cell, 3 runs (cell with vacuum): from 12 s (16 atoms, 100 k-points, 4 steps) to 80 s (32 atoms, 50 k-points, 7 steps) on 16 vCPUs (Intel Xeon), summing to 2.0 min.", "r²SCAN single point, 4 runs: from 24 s (8 atoms, 2,025 k-points) to 66 s (8 atoms, 2,100 k-points) on 4 vCPUs (Intel Xeon), summing to 2.7 min.", "r²SCAN single point, 2 runs (105 k-points, cell with vacuum): 30 s (24 atoms) and 53 s (32 atoms) on 16 vCPUs (Intel Xeon).", "Together these used 4.3 vCPU-hours.", "These runs were for 3 cuts of its faces together."]}}